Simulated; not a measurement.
{"formula": "SrMoO4", "space_group": "I4_1/a", "property": "an insulator's gap by self-consistent GW, the same whatever the starting functional", "method": {"name": "QSGW, starting from the crystal as relaxed in r²SCAN", "program": "VASP 6.6.1; our DFT code", "as_run": ["QSGW, by VASP on top of our DFT code's G₀W₀, on the structure that r²SCAN relaxed in our DFT code, without spin–orbit coupling or phonons. Starting from HSE06, the levels and orbitals are iterated in both G and the screening."], "by_quantity": ["band gap, least direct gap: QSGW"], "in_general": "Quasiparticle self-consistent GW iterates the levels and orbitals until they reproduce themselves, so it doesn't depend on the starting functional. Its screening lacks the attraction between electrons and holes and is too weak, so its gaps were 0.55 eV wider than measured ones on average over 154 crystals (Großmann and colleagues, 2025). Spin–orbit coupling and phonons, which both narrow gaps, are left out. Our DFT code calculates the first step and VASP the further cycles. Our own scripts extrapolate the first step in plane waves and k-points, add the cycles' change, corrected for their coarse mesh, and interpolate onto denser bands."}, "notes": ["QSGW, by VASP on top of our DFT code's G₀W₀, on the structure that r²SCAN relaxed in our DFT code, without spin–orbit coupling or phonons. Starting from HSE06, the levels and orbitals are iterated in both G and the screening."], "caution": "Some of these results are doubtful; see the notes after them.", "structure": {"origin_choice": 2, "cell": {"a": 5.411, "c": 11.987}, "sites": [["Sr", "4a", 0, 0.25, 0.125], ["Mo", "4b", 0, 0.25, 0.625], ["O", "16f", 0.138, 0.0137, 0.7065]], "relaxed_in": "r²SCAN", "starting_structure": "a measured one from the Crystallography Open Database"}, "values": {"band_gap_by_QSGW_in_eV": 7.34, "least_direct_gap_by_QSGW_in_eV": 7.34}, "notes_on_the_results": {"notes": ["Band gap by QSGW: 7.34 eV, direct, at Γ. Other k-points, in another valley or along a flat band, lie so near an edge in energy that whether the gap is direct is too close to tell.", "Between the two edge states HSE06 gives a gap of 5.25 eV, one step of GW from it gives 6.58 and QSGW gives 7.34."], "on_the_method": {"caveats": ["The numerical error is about ±0.17 eV, its largest part from the last cycles' scatter."], "uncertainty_of_the_calculation": {"band gap": "0.17 eV"}}}, "run_times": {"this_calculation": ["Our DFT code, G₀W₀@HSE06 quasiparticle energies with their ground state (12 atoms, 16 k-points, 446 bands, 100 eV screening cutoff): 5.4 min on 4 vCPUs (Intel Xeon).", "Our DFT code, G₀W₀@HSE06 quasiparticle energies with their ground state (12 atoms, 32 k-points, 446 bands, 100 eV screening cutoff): 4.2 min on 16 vCPUs (Intel Xeon).", "Our DFT code, G₀W₀@r²SCAN quasiparticle energies with their ground state, 3 runs (12 atoms, 4 k-points): from 23 s (446 bands, 100 eV screening cutoff) to 3.4 min (892 bands, 165 eV screening cutoff) on 4 vCPUs (Intel Xeon), summing to 4.6 min.", "Our DFT code, G₀W₀@r²SCAN quasiparticle energies with their ground state (12 atoms, 4 k-points, 1,718 bands, 260 eV screening cutoff): 3.5 min on 16 vCPUs (AMD EPYC).", "Our DFT code, r²SCAN single point with band energies (12 atoms, 75 k-points, bands at 5 k-points): 3 s on 4 vCPUs (Intel Xeon)."]}}